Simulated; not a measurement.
{"formula": "TmMgSn", "space_group": "I4/mmm", "property": "plasma frequency and Fermi velocity", "method": {"name": "r²SCAN", "program": "Our DFT code and BoltzTraP2 26.3.1", "known_error": "In our tests on 28 metals, its plasma frequencies missed the measured ones by 13% in the median and were mostly too high, most of all in the magnets Fe and FeSn, at 1.7 and 2.6 times the measured."}, "notes": ["BoltzTraP2 interpolated the bands from 161 irreducible k-points. The sums over the Fermi surface are at 300 K, without spin–orbit coupling. The plasma frequency is Drude's, unscreened. All electrons are taken to have one mean free path λ, which isn't calculated. Correlations that make electrons heavier are left out.", "The remaining notes are on the crystal's structure and ground state.", "Tm is calculated as trivalent, with its 4f electrons held in the core, so their moment and levels are left out. Its PAW file is pslibrary's, regenerated with an added f projector that was set by agreement with VASP.", "The ground state's values with spin–orbit coupling are our DFT code's without it, plus the changes that VASP finds in r²SCAN, since our DFT code can't add it with our PAW files that hold 4f electrons in the core."], "caution": "The crystal's structure or ground state is in some doubt; see the notes after the results.", "structure": {"cell": {"a": 4.341, "c": 15.713}, "sites": [["Tm", "4e", 0, 0, 0.1667], ["Mg", "4c", 0, 0.5, 0], ["Sn", "4e", 0, 0, 0.3627]], "relaxed_in": "r²SCAN", "starting_structure": "a calculated one from the Materials Project"}, "values": {"plasma_frequency_eV": 3.11, "rms_fermi_velocity_1e5_m_per_s": 5.51, "resistivity_times_mean_free_path_1e-16_ohm_m2": 29.2, "lowest_plasma_frequency_eV": 2.18, "highest_plasma_frequency_eV": 3.49, "resistivity_times_mean_free_path_along_best_axis_1e-16_ohm_m2": 23.6, "resistivity_times_mean_free_path_along_worst_axis_1e-16_ohm_m2": 54.9}, "ground_state": {"method": "r²SCAN", "program": "our DFT code", "energy_above_hull_meV_per_atom": 0, "magnetic_order_without_4f_moments": "none"}, "notes_on_the_results": {"notes": ["The plasma frequency is 3.49 eV in the ab plane and 2.18 along c, with a root mean square of 3.11.", "The resistivity times λ is 23.6 × 10⁻¹⁶ Ω m² in the ab plane and 54.9 along c, with a harmonic mean of 29.2.", "The remaining notes are on the crystal's structure and ground state.", "Learned potentials relaxed some other structures of this formula and put them higher, and DFT didn't calculate them, so one may still be lower."]}, "run_times": {"this_property": ["Our DFT code, r²SCAN single point with band energies, 2 runs (6 atoms, 400 k-points): 12 s (bands at 60 k-points) and 17 s (bands at 161 k-points) on 4 vCPUs (AMD EPYC).", "Our DFT code, r²SCAN single point with band energies (6 atoms, 400 k-points, bands at 320 k-points): 10 s on 16 vCPUs (AMD EPYC).", "BoltzTraP2, band interpolation and Boltzmann transport, 2 runs (6 atoms, 5 bands): 4 s (161 irreducible k-points) and 5 s (60 irreducible k-points) on 4 vCPUs (Intel Xeon).", "Together these used 5.2 vCPU-minutes."]}}